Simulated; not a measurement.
{"film": "Cu", "face": "Cu(111)", "precursor": "[CuCl]3", "co_reactants": ["O2"], "about": "A calculated cycle of thermal atomic layer deposition (ALD), in growth on one face of the film itself, so it says nothing of nucleation on another material. Its values are calculated, and use a measurement only where they say so. The precursor and the process may never have been tried, and volatility wasn't calculated. * marks an adsorbed species, (g) a gas and (s) a solid. Formulas show which atoms are joined, and no multiple bonds.", "caveat": "In rev-vdW-DF2's tests of this slab with Cl, CO and an adatom, a finer k-mesh than the energies' moved an energy of adsorption by up to 0.02 eV (1.4%), a wider cell (where the site was the same) by 0.03 eV (2.2%), and more held layers by 0.04 eV (3.0%), where the percentages are of those energies' mean size.", "series": ["Thermal ALD on Cu(111) with O2, in which the metal's precursor changes", "Thermal ALD on Cu(111) from [CuCl]3, in which the co-reactant changes", "Thermal ALD from [CuCl]3 and O2, in which the film or its face changes"], "conditions": "[CuCl]3 at 10 Pa for 2 s, then O2 at 100 Pa for 10 s, each followed by 5 s in vacuum. Single CuCl units are in equilibrium with larger molecules, which are taken to land as such units with no barrier.", "method": {"slab": "The slab was cut from the crystal at rev-vdW-DF2's lattice (a = 3.608 Å), and is 6.2 Å thick, with its lowest 50% of atoms held.", "dft": "Plane-wave PAW DFT in our DFT code. Each adsorbed fragment and each step was calculated alone on a slab about 11 to 14 Å wide. Learned potentials proposed poses and paths, and rev-vdW-DF2 gave the structures and the adsorbates' harmonic vibrations. r²SCAN+rVV10, optB88-vdW and RPBE are single points on those. optB88-vdW is close kin to rev-vdW-DF2, so their agreement shows little. RPBE has no dispersion, and can leave a molecule unbound on those structures, which acts as a false barrier to its landing, so its kinetics means little for bulky precursors.", "network": "The steps were listed by rule: the loss of each ligand, the scissions of small fragments, chosen transfers of H and of ligands, and the ways to volatile products. A step outside that list may be faster. A metal complex or silane that any of our cycles doses is taken only in the pose in which it lands, even where a step makes it on the face. Some have a form that is lower by 0.2 to about 2 eV, so such a step can be far too slow.", "rates": "Harmonic transition-state theory, on the adsorbates' own modes less a saddle's lowest, with those under 50 cm⁻¹ raised to that, and ideal gases with their full entropy. There's no tunnelling, and equivalent paths count once. Diffusion and a molecule's landing in its adsorbed state are assumed to have no barrier. An atom joins or leaves a solid, with no barrier, as a bare adatom. On a flat face a lone one usually lies well above the solid, so the last ligand may leave more easily at a real step or island. A metal atom can also do so with one of the face's O, as at a kink, and in a further run with one halogen. Either can give etching, which may or may not be real. Where DFT's layers of a compound film's own elements, or of Al or Zn, gather into islands, atoms also pass straight between those and the solids, which can speed etching as well as growth, though a step's values are a lone adatom's. Other atoms first have to leave theirs.", "simulation": "Our own mean-field rate equations, with 15 sites a nm² and nothing fitted to measurements, ran from the clean face for up to 100 cycles. Residues can go on building up for thousands, so even a growth that isn't marked as still changing may later fall, or stop. By-products never return, one with a metal, Si or B but no C or H leaves no faster than its vapour pressure in that functional allows (where it isn't also a reactant, and the calculated solids and 100 Pa of O2 can make it up; RPBE's is often many powers of ten above the others', and can give false etching), and the face keeps its structure. In a cycle, residues stay on top and block the face, and a solid that their chemical potentials favour is only noted. The precursor was also run by itself, on the steps that all its cycles on this face share, and once more with its metal's carbides, nitrides, oxides and phosphides free to grow and one atomic layer of the film within reach. Any carbon of its own can also become graphite, with no barrier, in a third such run, and in no other. In those three its own O, and its N except on a nitride, are crowded as its other fragments are. No other solid has a surface of its own, so the model can miss the growth of an oxide that ends a real window. The cycles ended sooner only where they repeated exactly, or were very slow to integrate. Any others are marked as still changing if their deposit varied by over 5% plus 0.005 atoms a nm² in the last 30, unless they swing. A swing's mean can depend on the time steps. Bare foreign adatoms that are under 1e-20 a site name no solid, unless the face also holds islands of them, or bare carbon chains.", "crowding": "A fragment's binding weakens as in DFT's layers of it, or of one with the same two or more atoms other than H, and steeply beyond the densest, which a small cell can make too sharp for a large ligand. Any other, and NH3, is raised by the layer's spreading pressure times its van der Waals footprint, and if it's volatile by at most its binding. Any attraction in DFT's layers is left out, unless single atoms gather into islands. A gas with a calculated vapour pressure counts as volatile above 1e-4 Pa, a sharp switch that can itself start or stop the growth. Only this cycle's own layers lend their curves, so another cycle on this face may crowd the same fragment differently. A molecule that may lie on top of the layer takes almost no room, so one that evaporates slowly can pile up past a layer. A metal complex's saddle is raised as its reactants are, and any other by the mean of its two sides. There are no hydrogen bonds between unlike species, so NH3 and H2O are hindered too much. In 5678 of our rev-vdW-DF2 calculations of a fragment or a saddle in a layer of another, made after this rule was chosen, the mean rise was 0.52 eV, and 0.80 eV by this rule, whose mean error was 0.50 eV (77% of the rises' mean size). 40% of those layers were of O, CO, Cl or F, and 75% on pure metals. A full layer can jam, since a step's products need their whole size in it, which can give a false lack of growth. Growth can be very sensitive to those sizes: making one residue 7% smaller cut one cycle's a hundredfold, and giving fragments that differ only in H their own sizes, in place of one, moved some onsets by over 200 K, in several functionals alike. The model also assumes that H crowds only H, that bare metal atoms crowd only each other, that a co-reactant's own O, N, halogen, Si, B, Al or Zn species crowd only each other (but for O beside a halide or oxide precursor), and that all the rest crowd each other. In DFT's layers those groups do crowd each other. The assumption stands in for a real layer's defects and for reactions on top of it, so the groups' amounts can add up to more than a real face holds. One further run has a single group."}, "checks_against_measurements": ["This model missed our pass mark against published processes (70% of each outcome right, and temperatures within 50 K, better than guessing their median and 75% in order). So did an earlier version, whose cases guided its changes. It ran at its own doses, on flat faces, and is fitted to no case, but wasn't built blind to any. Growth counted, self-limited or not, at any temperature that the paper tried, unless one foreign solid stayed favoured. The figures are rev-vdW-DF2's. Its new cases are too few for a pass. Of 6 processes that grew the metal, it grew it in 3, but all of those are just old cases with one more dose. In 6 that grew an oxide or a nitride, it grew no metal, but nothing else either. For 7 precursors, its temperatures of decomposition were a mean 219 K from the published ones (42% of the absolute temperature; +162 K with its sign), or 120 K (23%; +40 K) if their carbon can become graphite, against 85 K for guessing their median. Many of the published ones are only upper bounds, and one is disputed. On the old cases, which are no test of the changes, it grew the metal in 19 of the 24 that did (RPBE in 4, and rev-vdW-DF2 in 2 if every adsorbate crowds every other), and wrongly in 3 of the 11 that didn't. It was off by 78 K (16%; +58 K) in 18 lowest reported temperatures of growth, against 47 K for guessing, and by 267 K (50%; +255 K) in 8 of decomposition, or 126 K (24%; +37 K) with graphite, against 86 K. Temperatures outside 50 to 650 °C count as those ends, and without graphite 9 of the 15 precursors didn't decompose below 650 °C. Most of the processes that grew the metal burn the ligands of Ru, Rh or Ir, and none confirms the model's growth from a chloride, or of a silicide or an aluminide.", "The model also missed our pass mark on published processes for Co, Cu, Ni, Pt, W and four nitrides, with no silicide or aluminide among them. They were listed beforehand, but the model was then changed after runs on closely related cycles, and a few weren't calculated. In rev-vdW-DF2 it grew the metal in 13 of 15 that did (7 if every adsorbate crowds every other, and 4 in RPBE), though two of those were only a Cu precursor's own decomposition. The count stayed at 13 until more of nitrogen's steps were added, which made it 14, but that came after these results had been seen, so the gain is no test. It grew the metal in just 2 of 12 more that had been set aside as poorer tests. It grew a conducting nitride in 2 of 10 that did, and only from 450 °C. Of 28 that gave an oxide, another nitride or nothing, it wrongly grew the conductor in 11 (4 with that crowding), and nothing in 14. With O₂ or O₃ as the only co-reactant, all 12 processes of Co, Cu, Ni and W really gave oxides, but it gave the metal in 7. It was off by a mean 122 K (23% of the absolute temperature; +89 K with its sign) in 11 lowest reported temperatures of growth, most of all on the nitrides, against 79 K for guessing their median. In 11 temperatures of decomposition, many only bounds and none on Cu or Ni, it was off by 264 K (51%; +264 K), or 135 K (26%; +84 K) with graphite, against 66 K. Those figures count as 650 °C the 2 that didn't grow below that, and the 7 that didn't decompose (1 with graphite).", "Against the tabulated enthalpies of 26 whole reactions of 12 precursors (halides, carbonyls and RuO₄), for each molecule of precursor, the mean absolute error was 1.57 eV (47% of the mean size) in rev-vdW-DF2, 1.59 (47%) in r²SCAN+rVV10, 1.94 (57%) in optB88-vdW and 1.76 (52%) in RPBE. Every one was too far uphill in every method, so the methods' spread doesn't show this error. VASP repeated three of them in all but RPBE, and was a further 0.05 to 0.36 eV uphill (2% to 13% of the error). In rev-vdW-DF2, 93 differences between them of over 0.3 eV (5.1 on average) were 15% off, and 95% had the right sign. So rev-vdW-DF2 missed our pass mark (0.5 eV and 15%). For 3 that burn two precursors' ligands, the mean absolute error was 5.53 eV (8.9% of the mean size) in rev-vdW-DF2, 4.46 (7.1%) in r²SCAN+rVV10, 5.67 (9.1%) in optB88-vdW and 4.88 (7.8%) in RPBE. So rev-vdW-DF2 missed our pass mark (the same).", "Against 15 barriers of small molecules on Ru, Rh, Ir and NiAl, derived from measurements (three are those of functionals that match molecular beams, one of them RPBE), the mean absolute error was 0.41 eV (46% of the mean size) in rev-vdW-DF2, 0.50 (55%) in r²SCAN+rVV10, 0.35 (39%) in optB88-vdW and 0.16 (18%) in RPBE. On average rev-vdW-DF2 put the 7 from the gas 0.56 eV (77%) too low, the 5 splittings on the surface 0.29 eV (31%) too low and the 3 recombinations 0.28 eV (22%) too high. In rev-vdW-DF2, 29 differences between them of over 0.2 eV (0.87 on average) were 58% off, and 86% had the right sign. So rev-vdW-DF2 missed our pass mark (0.2 eV and 25%, with differences under 50% off and 85% right in sign). RPBE met it. Trends between faces are barely tested. No measured case had a halogen, a precursor or a large ligand, or was on Mo or a silicide.", "Against 9 binding energies of H, O and small molecules on Ru, Rh and Ir, derived from measurements, the mean absolute error was 0.33 eV (29% of the mean size) in rev-vdW-DF2, 0.49 (43%) in r²SCAN+rVV10, 0.33 (29%) in optB88-vdW and 0.29 (25%) in RPBE. In rev-vdW-DF2, all of them were too strong. RPBE's error is mostly that of NH₃ and two alkanes, which it binds too weakly or not at all. In rev-vdW-DF2, 7 differences between them of over 0.2 eV (0.61 on average) were 25% off, and 100% had the right sign. So rev-vdW-DF2 missed our pass mark (0.2 eV and 25%, with differences under 50% off and 85% right in sign). Trends between faces are barely tested. No measured case had a halogen, a precursor or a large ligand, or was on Mo or a compound."], "this_network": {"fragments": 7, "steps": {"with a saddle": 3, "dropped, since a fragment of theirs falls apart by itself": 1}, "layers": 2}, "how_steps_are_given": "Each functional's list is the reaction energy and the barrier (electronic, in eV), and log10 of the rate constant per second at 200, 300 and 400 °C. All are for the bare face, and count from reactants that lie apart, so crowding changes them. A rate is the constant times each reactant's coverage, and a landing's is for one site at its dose's pressure. The bonds and the prefactor are rev-vdW-DF2's, and the prefactor goes with the electronic barrier at 300 °C. The lists of fastest steps rank only scissions, chosen transfers and desorption, and not additions or most other reverse steps, which may be faster.", "cycle": {"simulation": "rev-vdW-DF2's at 400 °C", "outcome": "no growth of Cu, with solid Cu2O favoured", "route": "A closed route for one unit of film, which doesn't run at any useful rate. It's pieced together from the commonest steps in any of that simulation's cycles, with a preference for taking up a co-reactant and for ordinary by-products. On balance this route takes up no O2.", "net": {"reaction": "1/3 [CuCl]3(g) → Cu(s) + 1/2 Cl2(g)", "electronic energy, and free energy at 200, 300 and 400 °C with each gas at 1 bar, in eV": {"rev-vdW-DF2": [0.62, 0.59, 0.58, 0.57], "r²SCAN+rVV10": [0.62, 0.58, 0.58, 0.57], "optB88-vdW": [0.66, 0.63, 0.62, 0.61], "RPBE": [0.9, 0.86, 0.85, 0.85]}, "agreement": "The functionals agree on the sign at 300 °C, where they differ by up to 0.27 eV, or 41% of its mean size.", "by_other_methods": {"about": "Enthalpy at 298 K, partly from measurement. The gases and the solid's free atoms are in each method, in Gaussians, with rev-vdW-DF2's vibrations. The atoms condense by their elements' measured enthalpies of sublimation (CRC Handbook, 2000), and a compound forms from its elements in rev-vdW-DF2. It has no spin–orbit coupling, whose lowering of a heavy atom would put deposition further downhill. No rate or simulation uses it. Against the tabulated enthalpies of 12 reductions of gaseous halides and oxides by H₂, the mean absolute error was 0.46 eV (20% of the mean size) in ωB97M-V, 0.55 (23%) in ωB97M(2) and 0.35 (15%) in CCSD(T). So ωB97M-V missed our pass mark (0.5 eV and 15%). On the 26 reactions by which the slabs' methods were checked, the mean absolute error was 0.72 eV (21% of the mean size) in ωB97M-V, 0.85 (25%) in ωB97M(2) and 0.32 (9.4%) in CCSD(T). On the 3 that burn ligands, the mean absolute error was 1.68 eV (2.7% of the mean size) in ωB97M-V, 1.68 (2.7%) in ωB97M(2) and 0.32 (2.1%) in CCSD(T) (on the 1 that gave a value). No scored case had Rh or Ir.", "enthalpy_at_25_°C_eV": {"CCSD(T)": 1.08, "ωB97M-V": 0.92, "ωB97M(2)": 1.11}}}, "doses": [{"dose": "[CuCl]3", "sum": "1/3 [CuCl]3(g) → Cu(s) + Cl*", "steps": [{"step": "[CuCl]3(g) → 3 CuCl*", "times": "1/3", "rev-vdW-DF2": [-1.77, 0.0, 2.9, 3.3, 3.4], "r²SCAN+rVV10": [-2.42, 0.0, 2.6, 3.0, 3.3], "optB88-vdW": [-1.87, 0.0, 2.8, 3.2, 3.4], "RPBE": [-0.22, 0.0, 2.0, 2.0, 2.0]}, {"step": "CuCl* → Cu* + Cl*", "rev-vdW-DF2": [0.05, 0.18, 10.5, 10.8, 11.1], "r²SCAN+rVV10": [0.04, 0.18, 10.4, 10.8, 11.0], "optB88-vdW": [0.07, 0.19, 10.4, 10.8, 11.0], "RPBE": [0.14, 0.25, 9.7, 10.2, 10.5], "bonds_at_the_saddle": "Cu–Cl 3.08 Å", "log10_prefactor": 12.4}, {"step": "Cu* → Cu(s)", "reaction_energy_eV": {"rev-vdW-DF2": -0.81, "r²SCAN+rVV10": -0.97, "optB88-vdW": -0.76, "RPBE": -0.7}}]}, {"dose": "O2", "sum": "Cl* → 1/2 Cl2(g)", "steps": [{"step": "2 Cl* → Cl2(g)", "times": "1/2", "note": "No minimum was found for Cl2*, whose pieces stand for it.", "rev-vdW-DF2": [3.93, 3.93, -25.9, -18.7, -13.7], "r²SCAN+rVV10": [4.71, 4.71, -34.2, -25.6, -19.5], "optB88-vdW": [3.95, 3.95, -26.1, -18.9, -13.9], "RPBE": [3.05, 3.05, -16.5, -11.0, -7.1], "log10_prefactor": 15.8}]}]}, "competing_reactions": {"fastest_steps_of_each_reactant_and_ligand": {"CuCl*": [{"step": "CuCl* → Cu* + Cl*", "values": "as above"}, {"step": "CuCl* → CuCl(g)", "rev-vdW-DF2": [2.44, 2.44, -9.7, -5.3, -2.2], "r²SCAN+rVV10": [2.93, 2.93, -14.9, -9.6, -5.9], "optB88-vdW": [2.47, 2.47, -9.9, -5.5, -2.4], "RPBE": [1.69, 1.69, -1.7, 1.3, 3.4], "log10_prefactor": 16.2}], "O2*": [{"step": "O2* → 2 O*", "rev-vdW-DF2": [-2.51, 0.09, 12.3, 12.4, 12.5], "r²SCAN+rVV10": [-2.81, 0.12, 12.0, 12.2, 12.4], "optB88-vdW": [-2.51, 0.08, 12.4, 12.6, 12.6], "RPBE": [-2.35, 0.13, 11.9, 12.1, 12.3], "bonds_at_the_saddle": "O–O 1.74 Å", "log10_prefactor": 13.3}, {"step": "O2* → O2(g)", "rev-vdW-DF2": [0.99, 0.99, 6.3, 8.0, 9.2], "r²SCAN+rVV10": [1.16, 1.16, 4.5, 6.6, 8.0], "optB88-vdW": [1.06, 1.06, 5.6, 7.4, 8.7], "RPBE": [0.18, 0.18, 13.0, 13.1, 13.1], "log10_prefactor": 16.8}]}, "the_precursor_alone": {"about": "One dose and purge of the precursor on the clean face at 400 °C, in rev-vdW-DF2's simulation.", "gases_given_off_less_taken_up_per_nm2": {"[CuCl]3(g)": -1.6, "[CuCl]4(g)": -0.59, "CuCl(g)": -0.21}, "left_on_each_nm2": {"Cl*": 7.4}, "one_of_its_routes": "[CuCl]3(g) → 3 Cu(s) + 3 Cl*", "steps": [{"step": "[CuCl]3(g) → 3 CuCl*", "values": "as above"}, {"step": "CuCl* → Cu* + Cl*", "times": "3", "values": "as above"}, {"step": "Cu* → Cu(s)", "times": "3", "values": "as above"}]}, "by_thermodynamics": {"about": "Each reactant's most favourable overall reaction by itself or with the film, whatever its rate, among the calculated solids and this network's gases, by rev-vdW-DF2's free energy at 300 °C.", "[CuCl]3": {"reaction": "[CuCl]4(g) → 4 CuCl(s)", "electronic energy, and free energy at 200, 300 and 400 °C with each gas at 1 bar, in eV": {"rev-vdW-DF2": [-1.08, -0.29, -0.14, 0.01], "r²SCAN+rVV10": [-1.72, -0.92, -0.77, -0.62], "optB88-vdW": [-1.43, -0.63, -0.48, -0.33], "RPBE": [1.23, 2.03, 2.17, 2.32]}, "agreement": "The functionals disagree on the sign at 300 °C, where they differ by up to 2.94 eV, or 330% of its mean size."}, "O2": {"reaction": "4 Cu(s) + O2(g) → 2 Cu2O(s)", "electronic energy, and free energy at 200, 300 and 400 °C with each gas at 1 bar, in eV": {"rev-vdW-DF2": [-2.82, -2.08, -1.93, -1.79], "r²SCAN+rVV10": [-2.95, -2.21, -2.06, -1.92], "optB88-vdW": [-3.21, -2.47, -2.33, -2.18], "RPBE": [-1.99, -1.24, -1.1, -0.95]}, "agreement": "The functionals agree on the sign at 300 °C, where they differ by up to 1.23 eV, or 66% of its mean size."}}, "decomposition_in_the_gas": {"method": "Single points in Gaussian bases in our DFT code, on PBE0-D3(BJ) structures, for the single steps that a search with the learned potential OrbMol-v2 found likeliest. Saddles have transition-state theory's rates, and bonds that break without one a ceiling, from rejoining at every collision. The rates are for 10 Pa of the vapour in 100 Pa of N2, and are forward ones alone, so less is lost where the products rejoin. Surfaces, chains and routes of several steps aren't counted, and can be far faster. Against 5 measured rates of silanes' and aluminium alkyls' eliminations at high pressure, the rates were off by a mean factor of 18.1 in ωB97M-V, 19.8 in PBE0-D3(BJ) and 86.0 in r²SCAN-D4. As free-energy barriers, in ωB97M-V, 8 differences between them of over 0.2 eV (0.68 on average) were 29% off, and 100% had the right sign. So ωB97M-V missed our pass mark (tenfold, with differences under 50% off and 85% right in sign). No transition metal's rate was checked, nor the slowing at low pressure. These rates aren't in the simulation.", "[CuCl]3": {"fastest_at_400_°C": "CuCl → Cu + Cl", "doubts": ["These are the rates of the route through single CuCl alone, and neither the vapour's rate nor a ceiling on it: at 300 °C it's mostly oligomers, which may decompose far faster by themselves."], "log10 of the calculated channels' forward rate per second at 200, 300 and 400 °C": {"ωB97M-V": [-45.8, -35.2, -27.9], "PBE0-D3(BJ)": [-34.2, -27.0], "r²SCAN-D4": [-48.6, -37.5, -29.8], "ωB97M(2)": [-47.5, -36.6, -29.0]}, "notes_on_the_results": {"doubts": ["The splitting of Cu2Cl2 or Cu3Cl3 or Cu4Cl4 isn't counted as decomposition. In ωB97M-V, under 0.1% of the formula units in 10 Pa are single CuCl at 100 °C, and under 0.1% at 400 °C. The total lacks their reactions with each other, and the oligomers' own channels."]}}, "O2": {"fastest_at_400_°C": "O2 → 2 O", "log10 of a ceiling on the calculated channels' forward rate per second at 200, 300 and 400 °C": {"ωB97M-V": [-48.3, -38.7, -32.0], "PBE0-D3(BJ)": [-49.1, -39.4, -32.5], "r²SCAN-D4": [-51.4, -41.2, -34.1], "ωB97M(2)": [-47.9, -38.4, -31.7], "CCSD(T)": [-45.8, -36.6, -30.2]}}}}, "simulated_growth": {"about": "Simulated every 25 °C. Growth is the metal's atoms a nm² in the last cycle, and counts from 0.15. It's unlimited, as in chemical vapour deposition, if it's over 30 or if a dose of the precursor by itself still deposits over a quarter as much after 200 to 1,900 s of it, on the shared steps, which lack any traps or routes that this cycle's add. That deposit may then still be changing, by tenfold or more. What one reactant deposits otherwise is named at about that share, and etching is a net loss of the metal. Such rates assume an endless supply of gas. Self-limited growth needn't be saturated, since the cycle may clear the residues that stop a reactant by itself. A window is where growth is self-limited, the metal's share of the deposit is within 9 at.% of the film's, the precursor doesn't go on depositing with its residues, and no foreign solid is named. One is named only if it's favoured at the end of every dose (in unlimited growth, of the precursor's), among the elements and the incomplete set of compounds, nearly all binary, that were calculated. The face also has to hold over one atom a nm² of each of its foreign elements, even if only in whole ligands, so a solid may be favoured within a window too. Of several, the one that gains most for each of its atoms is named, though another may be more stable. All four functionals put every checked deposition from a halide, a carbonyl or RuO4 too far uphill, by about half of its enthalpy's mean size, so a lack of growth, or etching, may be false even where they agree.", "doubt": "With O2 or O3 alone, all 12 checked published processes of Co, Cu, Ni and W gave oxides, which can't grow in these cycles, so the growth of metallic Cu is probably false. For this halide the functionals may err downhill. rev-vdW-DF2's enthalpy of 1/4 [CuCl]4(g) → Cu(s) + 1/2 Cl2(g) at 25 °C is 0.72 eV, 28% under ωB97M-V's 1.00 (which uses the metal's measured sublimation), and optB88-vdW's is near it. So their growth, above all by the precursor alone, may be false or begin too cold. In rev-vdW-DF2 CuCl's dose is over 10,000 times its vapour pressure at 50 °C, so it would probably just condense there. The model doesn't let it, so any growth there may be false. Near or below the simulated amounts of O*, DFT's layers rebuild the face or react, so their saturation is unsure, and a real face may go on reacting.", "rev-vdW-DF2": {"outcomes": {"50 to 375 °C": "no growth of Cu, with solid CuO favoured", "400 to 450 °C": "no growth of Cu, with solid Cu2O favoured", "475 to 500 °C": "unlimited growth, with solid Cu2O favoured", "525 to 650 °C": "unlimited growth"}, "°C": [100, 150, 200, 250, 300, 350, 400], "Cu in a cycle": [0, 0, 0, 0, 0, 0, 0], "Cu from the precursor alone": [0, 0, 0, 0, 0, 0, 0.013], "at_400_°C_where_the_cycles_give_no_growth": {"left_on_each_nm2": {"O*": 7.7}, "most_limiting_step": "2 Cl* → Cl2(g), in the dose and purge of O2. Its barrier on the bare face is 3.93 eV. Made ten times faster both ways, it raises the growth a few cycles later from 0.005 to 0.038, the most of 3 tried that pile up no residue. Over the last 20 of 200 more cycles the mean growth is 0.038 with that haste, and 0.005 without."}}, "r²SCAN+rVV10": {"outcomes": {"50 to 175 °C": "no growth of Cu", "200 to 500 °C": "no growth of Cu, with solid CuO favoured", "525 to 575 °C": "unlimited growth, with solid CuO favoured", "600 to 650 °C": "unlimited growth"}, "°C": [100, 150, 200, 250, 300, 350, 400], "Cu in a cycle": [0, 0, 0, 0, 0, 0, 0], "Cu from the precursor alone": [0, 0, 0, 0, 0, 0, 0], "at_400_°C_where_the_cycles_give_no_growth": {"left_on_each_nm2": {"O*": 5.5, "Cl*": 3.0}, "most_limiting_step": "None was found within a few cycles, but making O2* → 2 O* ten times faster both ways helps later. Over the last 20 of 200 more cycles the mean growth is 0.0015 with that haste, and 0.00036 without. No other step was followed so long."}}, "optB88-vdW": {"outcomes": {"50 to 350 °C": "no growth of Cu, with solid CuO favoured", "375 to 450 °C": "no growth of Cu, with solid Cu2O favoured", "475 to 525 °C": "unlimited growth, with solid Cu2O favoured", "550 to 650 °C": "unlimited growth"}, "°C": [100, 150, 200, 250, 300, 350, 400], "Cu in a cycle": [0, 0, 0, 0, 0, 0, 0.0092], "Cu from the precursor alone": [0, 0, 0, 0, 0, 0, 0], "at_400_°C_where_the_cycles_give_no_growth": {"left_on_each_nm2": {"O*": 8.2}, "most_limiting_step": "2 Cl* → Cl2(g), in the dose and purge of O2. Its barrier on the bare face is 3.95 eV. Made ten times faster both ways, it raises the growth a few cycles later from 0.0092 to 0.062, the most of 3 tried that pile up no residue. Over the last 20 of 200 more cycles the mean growth is 0.062 with that haste, and 0.0092 without."}}, "RPBE": {"outcomes": {"50 to 400 °C": "no growth of Cu, with solid Cu2O favoured", "425 to 650 °C": "no growth of Cu"}, "°C": [100, 150, 200, 250, 300, 350, 400], "Cu in a cycle": [0, -0.011, 0, 0, 0, 0, 0], "Cu from the precursor alone": [0, 0, 0, -0.013, 0, 0, 0], "still_changing_in_the_last_cycle": "175 °C", "at_400_°C_where_the_cycles_give_no_growth": {"left_on_each_nm2": {"O*": 6.7}, "most_limiting_step": "Cl* → Cl(g), in the dose and purge of [CuCl]3. Its barrier on the bare face is 2.82 eV. Made ten times faster both ways, it raises the growth a few cycles later from 6.6e-06 to 4.8e-05, the most of 2 tried that pile up no residue. Over the last 20 of 200 more cycles the mean growth is 4.8e-05 with that haste, and 6.6e-06 without."}}, "rev-vdW-DF2, if every adsorbate crowds every other": {"50 to 375 °C": "no growth of Cu, with solid CuO favoured", "400 to 450 °C": "no growth of Cu, with solid Cu2O favoured", "475 to 500 °C": "unlimited growth, with solid Cu2O favoured", "525 to 650 °C": "unlimited growth"}, "rev-vdW-DF2, if a metal atom can join or leave the film with one halogen, as at a kink": {"50 to 375 °C": "no growth of Cu, with solid CuO favoured", "400 to 450 °C": "no growth of Cu, with solid Cu2O favoured", "475 to 500 °C": "unlimited growth, with solid Cu2O favoured", "525 to 650 °C": "unlimited growth"}}, "one_simulated_cycle": {"about": "Cycle 11 of rev-vdW-DF2's simulation at 400 °C, on each nm². Only the largest amounts are given.", "doses": [{"dose": "[CuCl]3", "gases_given_off_less_taken_up": {"O2(g)": 0.26, "CuCl(g)": -0.22}, "left_after_its_purge": {"O*": 7.1, "Cl*": 0.27}}, {"dose": "O2", "gases_given_off_less_taken_up": {"O2(g)": -0.26, "CuCl(g)": 0.22}, "left_after_its_purge": {"O*": 7.7}}]}, "simulated_window_up_to_400_°C": {"rev-vdW-DF2": "none", "r²SCAN+rVV10": "none", "optB88-vdW": "none", "RPBE": "none", "agreement": "No functional has one.", "rev-vdW-DF2, if every adsorbate crowds every other": "none", "rev-vdW-DF2, if a metal atom can join or leave the film with one halogen, as at a kink": "none"}}